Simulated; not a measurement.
{"formula": "FeGa2TeO8", "space_group": "Cmmm", "property": "band gap", "method": {"name": "HSE06, without phonons or spin–orbit coupling", "program": "dft", "known_error": "In our tests on 44 magnetic insulators of 3d metals, HSE06 missed the measured gap, mostly an edge of absorption, by 0.7 eV on average, and was usually too wide."}, "notes": ["Those differ slightly, which adds to the error of any difference between the runs, and can by itself fail a check.", "Whether the gap is direct is judged in the zone of the magnetic cell, which is twice as large as the crystal's primitive cell and folds its bands.", "HSE06 can hold up moments and open a false gap in a compound that is really a metal, as many with one d electron or a mixed valence are.", "HSE06 with spin–orbit coupling isn't set up here for magnets.", "Spin–orbit coupling, which is left out, may change this gap.", "The remaining notes are on the crystal's structure and ground state.", "r²SCAN+U can choose the wrong magnetic order, or give one to a crystal that really has none."], "caution": "The crystal's structure or ground state is in some doubt; see the notes after the results.", "structure": {"cell": {"a": 6.261, "b": 6.53, "c": 6.051}, "sites": [["Fe", "2a", 0, 0, 0], ["Ga", "4l", 0, 0.5, 0.2462], ["Te", "2d", 0, 0, 0.5], ["O", "4g", 0.301, 0, 0], ["O", "4h", 0.3046, 0, 0.5], ["O", "8n", 0, 0.1928, 0.2585]], "relaxed_in": "r²SCAN+U (U = 2.5 eV on Fe)", "starting_structure": "a calculated one from the Alexandria database"}, "values": {"band_gap_eV": 0.57, "gap_type": "indirect", "least_direct_gap_eV": 0.75, "band_gap_with_spin_orbit_eV": null, "sizes_of_the_largest_moments_within_atomic_spheres_μB": {"Fe": 3.45}}, "ground_state": {"method": "r²SCAN+U", "program": "dft", "energy_above_hull_meV_per_atom": 83, "band_gap_eV": 0.0, "band_gap_with_spin_orbit_eV": 0.0, "magnetic_order": "antiferromagnetic", "kind_of_order_is_decided_in_this_method": false}, "notes_on_the_results": {"notes": ["The structure was relaxed as a metal's, since r²SCAN+U leaves it no gap.", "The remaining notes are on the crystal's structure and ground state.", "The magnetic order is undecided, since the lowest states are too close to rank with confidence.", "The ground state's Fermi level lies about 1.2 eV below a gap of about 1.0 eV, with 2 holes between them for every 24 atoms.", "The crystal comes out as a metal with its U, which suits insulators: a U favours moments, and an order of charges or orbitals that would open a gap can be missed."]}, "run_times": {"this_property": ["HSE06 single point with band energies, 2 runs (24 atoms, 72 k-points, spin-polarised): 1.7 min (bands at 8 k-points) and 1.9 min (bands at 4 k-points) on 16 vCPUs (AMD EPYC).", "PBEsol+U single point, 2 runs (24 atoms, 16 k-points, spin-polarised): 10 to 11 s each on 4 vCPUs (AMD EPYC).", "PBEsol+U search for the lowest filling of the orbitals (24 atoms, 16 k-points, spin-polarised, light settings): 17 s on 4 vCPUs (AMD EPYC).", "HSE06 single point with band energies (24 atoms, 72 k-points, bands at 8 k-points, spin-polarised): 13 min on 16 vCPUs (AMD EPYC).", "Together these used 4.4 vCPU-hours."]}}